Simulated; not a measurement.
{"material": "amorphous SiO₂/largely crystalline HfO₂ with an oxide layer of 75% Pb and 25% V", "family": "dipole layers between amorphous silica and largely crystalline hafnia", "design": {"dopant": "Pb", "codopant": "V", "share": 25}, "added_cations_1e14_per_cm2": {"Pb": 5.44, "V": 1.81}, "method": "Learned potentials made this structure. NEP89 quenched the two films, and PET-MAD relaxed them, and then, with every mass set to 25 u, melted the middle of the stack at 5000 K, held it at 3200 K for 4.5 ps, cooled it to 1400 K in 9 ps and then to 100 K, and relaxed it. r²SCAN at 500 eV (PAW, Γ point, dipole correction) then relaxed it for up to 12 steps, towards 0.12 eV/Å. Atoms tagged 0 stayed where the potentials put them, and those tagged 2 moved as one body. The undoped stacks' and crystalline oxides' values were calculated beforehand in the DFT code, with the same PAW files. A threshold shift is the vacuum step of a blank, which is the same stack with a layer of HfO₂, less this stack's.", "check_against_measurements": "This method missed its check: for six elements, differences between mean shifts were 0.32 V off, where 0.25 was allowed and predicting no change gives 0.44. That supports a large change's direction, and not its size. The other quantities are unchecked. No measured shift was compared for Pb. No measured shift was compared for V.", "limits": "There is no silicon channel, gate metal or fixed charge, and the layer was put at the interface by hand. The potentials have no explicit long-range electrostatics. PET-MAD's energies favour large dipoles more than r²SCAN's do, so it probably exaggerates differences between layers. The slab's free faces can set its gap. The melt's height is fixed by an assumed volume for each oxide, which the added thickness mostly repeats.", "note": "This is one small glass. Its step scatters from glass to glass by 0.6 to 1.2 V, depending on the layer, so only the mean of many is a prediction. A state's shares are as the DFT code divides it among the atoms, and another division would give other shares.", "zero_of_the_shifts": "The blank only adds HfO₂ to HfO₂, which should shift nothing, yet its vacuum step lies 0.26 ± 0.05 V from that of the stack with no layer, for an unknown cause. So the zero of these shifts is unsure by about that much, and those from the blank were mostly more negative than the measured ones.", "threshold_shift_of_all_cells_V": {"mean": -0.784, "standard_error": 0.07, "cells": 127, "mean_from_the_stack_with_no_layer": -0.523}, "r2SCAN": {"vacuum_step_hafnia_less_silica_eV": -1.444, "slab_gap_eV": 2.059, "highest_filled_state_shares": {"O": 0.73, "Si": 0.0, "Hf": 0.03, "Pb": 0.22, "V": 0.0}, "lowest_empty_state_shares": {"O": 0.25, "Si": 0.0, "Hf": 0.04, "Pb": 0.0, "V": 0.72}, "threshold_shift_V": -0.2, "largest_force_left_eV_per_angstrom": 0.379, "dopants": {"Pb": {"effective_coordination_number": 3.52, "oxygen_bond_angstrom": 2.372, "share_of_its_oxygens_on_Si": 0.2, "share_of_its_oxygens_on_Hf": 0.8}, "V": {"effective_coordination_number": 4.24, "oxygen_bond_angstrom": 1.738, "share_of_its_oxygens_on_Si": 0.11, "share_of_its_oxygens_on_Hf": 0.78}}, "Si_O_Si_bridges": 45, "oxygens_on_one_Si": 6, "O_O_bonds": 0}, "structure_from_the_learned_potentials": {"cell_angstrom": [10.5, 10.5, 30.0], "elements": "O Si Si O O Si Si O O Si O O Si O O O O O Si O O O O O O O O O Si O O Si O O O Si Si O O O Si O O O Si O O Si O O Si Si Si O Si O O O O Si O O Si Si Si O Si Si O O O O O O Hf O Hf Hf O O O O Hf Hf O Hf O O O O O O Hf Hf O O Hf Hf O O Hf O O Hf Hf O O O O Hf Hf O O Hf O O Hf O O O O O Hf O O Hf O Hf O Hf O O O O Hf O O O Hf O O O O Hf Pb O O V O O O O O O Pb V Pb Pb Pb O O Pb O", "tags": "0111010000010110100011110101010100000000111101111010001110010101110110011122112221212211122212112211221222211112112111221212121112222212112211211111111111111111111", "positions_angstrom": [[0.079, 10.281, 7.836], [9.848, 3.665, 10.847], [5.884, 5.869, 10.043], [0.771, 3.758, 10.008], [1.404, 2.57, 7.632], [7.205, 3.14, 9.235], [5.028, 10.358, 7.2], [2.867, 2.865, 5.522], [10.083, 4.404, 7.856], [9.795, 4.608, 6.244], [2.537, 8.238, 8.605], [8.707, 3.111, 9.806], [1.362, 2.436, 6.011], [8.066, 7.836, 11.657], [4.454, 0.859, 11.109], [9.0, 10.304, 5.677], [6.468, 7.337, 9.649], [5.268, 10.115, 8.78], [1.043, 3.939, 8.432], [8.203, 4.44, 5.893], [8.556, 9.106, 9.255], [6.061, 5.662, 11.655], [10.13, 2.517, 11.994], [0.784, 9.063, 10.309], [4.459, 1.349, 6.897], [10.317, 10.193, 12.522], [0.972, 0.906, 5.62], [6.176, 6.808, 13.787], [0.024, 10.211, 6.199], [4.376, 4.822, 13.502], [4.045, 9.175, 6.667], [3.491, 1.131, 12.377], [6.815, 3.069, 7.676], [0.403, 8.743, 5.677], [2.076, 5.134, 8.037], [9.358, 0.05, 8.888], [3.682, 5.298, 8.259], [0.218, 3.483, 5.484], [10.279, 6.094, 5.795], [7.656, 1.917, 5.558], [5.045, 6.17, 12.867], [1.49, 8.033, 12.6], [9.322, 5.03, 11.503], [3.0, 2.696, 12.504], [0.621, 7.326, 6.418], [4.307, 5.524, 9.745], [4.277, 0.806, 13.781], [5.685, 0.452, 10.146], [6.594, 9.803, 10.862], [2.228, 7.192, 6.207], [1.124, 9.456, 11.876], [4.264, 2.882, 6.368], [7.805, 0.562, 6.422], [8.265, 0.832, 7.967], [9.47, 1.025, 11.928], [6.404, 1.888, 9.897], [6.762, 4.672, 9.493], [6.435, 10.212, 6.418], [4.238, 3.925, 7.626], [2.198, 6.693, 11.946], [4.31, 6.599, 7.506], [1.597, 6.644, 10.416], [3.308, 7.849, 7.216], [2.889, 4.082, 13.392], [1.171, 7.807, 9.32], [9.586, 0.736, 10.303], [7.058, 3.302, 6.106], [7.457, 8.503, 10.309], [3.812, 6.997, 12.172], [5.545, 3.432, 5.489], [0.199, 7.421, 8.002], [1.955, 5.236, 12.646], [6.949, 7.572, 20.035], [1.681, 0.265, 17.261], [4.177, 3.776, 22.99], [0.295, 3.779, 24.465], [5.707, 9.133, 20.437], [7.782, 2.693, 15.201], [5.592, 5.531, 22.507], [3.062, 5.526, 22.702], [2.736, 0.275, 24.513], [9.671, 7.196, 20.849], [6.84, 2.025, 24.091], [0.395, 5.472, 20.433], [8.314, 5.526, 22.703], [6.841, 9.024, 24.091], [2.361, 7.551, 17.267], [4.223, 3.95, 20.733], [10.079, 0.221, 20.799], [7.986, 7.274, 24.514], [5.546, 3.779, 24.463], [5.589, 2.029, 22.505], [5.784, 5.679, 20.211], [1.592, 9.023, 24.092], [9.96, 8.701, 18.686], [9.535, 3.731, 20.816], [1.591, 5.525, 24.093], [4.178, 7.276, 22.992], [6.692, 0.621, 15.359], [4.515, 5.951, 18.721], [1.591, 2.025, 24.091], [0.295, 0.279, 24.464], [7.204, 5.49, 18.744], [9.428, 3.776, 22.991], [9.427, 7.277, 22.991], [0.294, 7.28, 24.467], [0.34, 2.03, 22.507], [9.262, 1.479, 15.778], [2.21, 9.38, 19.61], [8.069, 5.926, 12.802], [8.554, 7.078, 18.799], [3.064, 9.025, 22.703], [4.597, 9.135, 18.71], [8.211, 3.749, 18.879], [7.986, 0.274, 24.513], [4.467, 7.353, 20.885], [0.274, 2.076, 20.381], [2.081, 1.643, 19.59], [2.736, 7.273, 24.515], [3.063, 2.027, 22.702], [8.105, 4.267, 14.029], [8.313, 9.026, 22.703], [3.27, 7.505, 18.986], [2.737, 3.775, 24.516], [1.594, 3.819, 20.484], [9.427, 0.277, 22.99], [4.464, 0.306, 20.873], [5.936, 1.862, 20.304], [9.799, 2.214, 18.631], [4.176, 0.276, 22.99], [5.544, 0.28, 24.463], [0.342, 5.53, 22.508], [8.313, 2.027, 22.701], [5.544, 7.279, 24.466], [0.47, 8.868, 20.375], [0.341, 9.029, 22.507], [9.791, 5.41, 18.764], [4.382, 2.038, 18.967], [6.842, 5.525, 24.092], [5.592, 9.029, 22.508], [7.002, 0.14, 20.227], [8.524, 7.266, 16.889], [7.987, 3.775, 24.515], [3.271, 0.269, 18.526], [9.571, 5.687, 15.785], [6.767, 3.752, 20.459], [1.669, 6.947, 20.131], [3.094, 3.249, 19.558], [2.513, 3.82, 14.929], [7.06, 2.114, 18.557], [4.28, 0.679, 16.655], [8.176, 3.814, 16.771], [2.82, 3.99, 18.121], [5.586, 2.885, 15.437], [7.955, 9.21, 13.662], [5.119, 1.213, 15.316], [0.722, 8.813, 16.591], [4.186, 4.788, 16.251], [0.701, 2.268, 16.605], [2.291, 0.06, 12.117], [9.126, 6.991, 13.994], [8.303, 0.402, 17.897], [8.138, 0.976, 12.797]]}, "structure_after_r2SCAN": {"cell_angstrom": [10.5, 10.5, 30.0], "elements": "O Si Si O O Si Si O O Si O O Si O O O O O Si O O O O O O O O O Si O O Si O O O Si Si O O O Si O O O Si O O Si O O Si Si Si O Si O O O O Si O O Si Si Si O Si Si O O O O O O Hf O Hf Hf O O O O Hf Hf O Hf O O O O O O Hf Hf O O Hf Hf O O Hf O O Hf Hf O O O O Hf Hf O O Hf O O Hf O O O O O Hf O O Hf O Hf O Hf O O O O Hf O O O Hf O O O O Hf Pb O O V O O O O O O Pb V Pb Pb Pb O O Pb O", "tags": "0111010000010110100011110101010100000000111101111010001110010101110110011122112221212211122212112211221222211112112111221212121112222212112211211111111111111111111", "positions_angstrom": [[0.079, 10.281, 7.836], [9.914, 3.594, 10.798], [5.872, 5.896, 9.988], [0.834, 3.676, 9.989], [1.404, 2.57, 7.632], [7.217, 3.139, 9.234], [5.028, 10.358, 7.2], [2.867, 2.865, 5.522], [10.083, 4.404, 7.856], [9.795, 4.608, 6.244], [2.537, 8.238, 8.605], [8.729, 3.092, 9.783], [1.362, 2.436, 6.011], [7.976, 7.748, 11.593], [4.392, 0.876, 10.992], [9.0, 10.304, 5.677], [6.424, 7.364, 9.569], [5.268, 10.115, 8.78], [1.043, 3.939, 8.432], [8.203, 4.44, 5.893], [8.533, 9.109, 9.235], [6.005, 5.74, 11.61], [10.191, 2.485, 11.967], [0.667, 9.059, 10.252], [4.459, 1.349, 6.897], [10.209, 10.214, 12.513], [0.972, 0.906, 5.62], [6.05, 6.829, 13.78], [0.024, 10.211, 6.199], [4.288, 4.798, 13.31], [4.045, 9.175, 6.667], [3.349, 1.142, 12.187], [6.815, 3.069, 7.676], [0.403, 8.743, 5.677], [2.076, 5.134, 8.037], [9.358, 0.05, 8.888], [3.682, 5.298, 8.259], [0.218, 3.483, 5.484], [10.279, 6.094, 5.795], [7.656, 1.917, 5.558], [4.952, 6.204, 12.808], [1.385, 8.071, 12.557], [9.469, 5.022, 11.364], [2.904, 2.712, 12.287], [0.621, 7.326, 6.418], [4.302, 5.511, 9.739], [4.039, 0.717, 13.596], [5.681, 0.459, 10.129], [6.589, 9.817, 10.858], [2.228, 7.192, 6.207], [0.984, 9.479, 11.812], [4.264, 2.882, 6.368], [7.805, 0.562, 6.422], [8.265, 0.832, 7.967], [9.402, 1.048, 11.94], [6.416, 1.892, 9.9], [6.792, 4.681, 9.532], [6.435, 10.212, 6.418], [4.238, 3.925, 7.626], [2.116, 6.736, 11.912], [4.31, 6.599, 7.506], [1.559, 6.664, 10.379], [3.308, 7.849, 7.216], [2.791, 4.063, 13.222], [1.149, 7.823, 9.295], [9.511, 0.737, 10.314], [7.058, 3.302, 6.106], [7.426, 8.511, 10.279], [3.725, 7.053, 12.145], [5.545, 3.432, 5.489], [0.199, 7.421, 8.002], [1.86, 5.265, 12.563], [6.71, 7.293, 19.59], [1.524, -0.064, 16.843], [3.913, 3.493, 22.524], [0.031, 3.496, 23.999], [5.49, 8.859, 19.986], [7.657, 2.32, 14.635], [5.328, 5.248, 22.042], [2.798, 5.242, 22.236], [2.473, -0.009, 24.047], [9.41, 6.915, 20.385], [6.576, 1.742, 23.625], [0.132, 5.191, 19.974], [8.05, 5.243, 22.237], [6.577, 8.741, 23.625], [2.182, 7.147, 16.827], [3.966, 3.712, 20.304], [9.852, -0.06, 20.317], [7.722, 6.991, 24.049], [5.282, 3.496, 23.997], [5.326, 1.746, 22.039], [5.573, 5.392, 19.785], [1.328, 8.74, 23.626], [9.763, 8.381, 18.203], [9.286, 3.454, 20.35], [1.327, 5.242, 23.627], [3.914, 6.993, 22.526], [6.519, 0.35, 15.034], [4.288, 5.665, 18.316], [1.327, 1.742, 23.625], [0.031, -0.005, 23.998], [6.976, 5.207, 18.297], [9.164, 3.493, 22.525], [9.163, 6.994, 22.525], [0.031, 6.997, 24.001], [0.076, 1.746, 22.041], [9.09, 1.158, 15.459], [1.974, 9.071, 19.173], [8.046, 5.703, 12.525], [8.294, 6.815, 18.336], [2.8, 8.742, 22.237], [4.374, 8.83, 18.263], [7.991, 3.452, 18.371], [7.723, -0.009, 24.047], [4.228, 7.076, 20.44], [0.048, 1.805, 19.921], [1.857, 1.381, 19.16], [2.472, 6.989, 24.049], [2.799, 1.744, 22.236], [7.95, 4.056, 13.637], [8.049, 8.743, 22.237], [3.034, 7.225, 18.579], [2.473, 3.492, 24.05], [1.342, 3.552, 20.038], [9.163, -0.007, 22.524], [4.18, 0.013, 20.376], [5.725, 1.59, 19.866], [9.621, 1.951, 18.162], [3.912, -0.007, 22.524], [5.281, -0.003, 23.998], [0.078, 5.247, 22.042], [8.049, 1.744, 22.235], [5.28, 6.996, 24.0], [0.218, 8.58, 19.91], [0.078, 8.746, 22.041], [9.56, 5.155, 18.279], [4.164, 1.814, 18.567], [6.578, 5.242, 23.626], [5.328, 8.746, 22.042], [6.768, -0.128, 19.883], [8.234, 6.993, 16.431], [7.723, 3.492, 24.049], [3.086, -0.006, 18.177], [9.446, 5.294, 15.572], [6.52, 3.476, 20.001], [1.419, 6.651, 19.693], [2.856, 2.995, 19.132], [2.406, 3.746, 14.729], [6.856, 1.805, 18.12], [4.122, 0.502, 16.386], [8.04, 3.524, 16.304], [2.579, 3.732, 17.692], [5.519, 2.668, 15.08], [7.793, 8.598, 13.858], [4.98, 1.035, 15.062], [0.591, 8.493, 16.13], [4.095, 4.671, 16.049], [0.576, 1.949, 16.191], [2.135, 0.11, 11.901], [9.003, 6.742, 13.817], [8.124, 0.13, 17.361], [8.078, 1.259, 12.797]]}, "run_times": ["melt and quench of 2 cells with the learned potential PET-MAD, 64 runs (163 atoms): 3,244 to 5,828 s each on 4 vCPUs (AMD EPYC, Intel Xeon).", "r²SCAN relaxation, 127 runs (163 atoms): 108 to 819 s each on 16 vCPUs (AMD EPYC, Intel Xeon).", "HSE06 single point, 4 runs (163 atoms): 756 to 891 s each on 16 vCPUs (AMD EPYC)."]}